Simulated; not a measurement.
{"formula": "CsCeP2S6", "space_group": "P2_1/c", "property": "Bader charges", "method": {"name": "r²SCAN+rVV10, with Bader's analysis of the density", "program": "our DFT code", "known_error": "In our tests on over 100 crystals, our DFT code's and VASP's mean charges of an element differed by 0.01 e in the median, and by about 0.3 e at most, in perchlorates, where our DFT code's match a calculation with all the electrons."}, "notes": ["Sites are numbered by element in the order of the structure's list, and are given only where an element's atoms differ by 0.05 e or more.", "A Bader charge is not an oxidation state: in a salt it's usually smaller, and in an alloy it also counts how the atoms share the space.", "Our own script averages the atoms' charges, and gives any maximum of the density on a bond between two like atoms of a non-metal or metalloid to those atoms.", "The remaining notes are on the crystal's structure and ground state.", "One compound that might be among its lowest competing phases, Cs₃Ce₅P₆S₂₄ (structure by analogy, space group Cc, with 76 atoms in its primitive cell), went uncalculated, so the energy above the hull may be too low.", "r²SCAN leaves the 4f electron of trivalent Ce at the Fermi level, which can make an insulator a metal. A partly filled 4f shell has several states in r²SCAN, and a calculation can end in one that is up to 0.1 eV per atom above the lowest.", "r²SCAN+rVV10 can choose the wrong magnetic order, or give one to a crystal that really has none."], "caution": "The crystal's structure or ground state is in some doubt; see the notes after the results.", "values": {"mean_charges_e": {"Cs": 0.83, "Ce": 1.94, "P": 1.39, "S": -0.93}, "charges_of_unlike_sites_e": {"P1": 1.47, "P2": 1.31, "S1": -0.98, "S2": -0.93, "S3": -0.95, "S4": -0.93, "S5": -0.88, "S6": -0.88}, "mean_basin_volumes_Å3": {"Cs": 37.4, "Ce": 20.3, "P": 10.6, "S": 29.6}}, "structure": {"cell": {"a": 12.64, "b": 7.486, "c": 11.47, "beta": 107.29}, "sites": [["Cs", "4e", 0.1097, 0.065, 0.363], ["Ce", "4e", 0.362, 0.602, 0.6037], ["P", "4e", 0.2307, 0.6268, 0.2863], ["P", "4e", 0.3382, 0.0966, 0.7618], ["S", "4e", 0.1402, 0.5318, 0.389], ["S", "4e", 0.1534, 0.7231, 0.1182], ["S", "4e", 0.2414, 0.2212, 0.1505], ["S", "4e", 0.3416, 0.6891, 0.8773], ["S", "4e", 0.414, 0.1858, 0.9335], ["S", "4e", 0.4495, 0.5253, 0.1899]], "relaxed_in": "r²SCAN+rVV10", "starting_structure": "a measured one from the Crystallography Open Database"}, "ground_state": {"method": "r²SCAN+rVV10", "program": "our DFT code", "energy_above_hull_meV_per_atom": 0, "magnetic_order": "ferrimagnetic", "kind_of_order_is_decided_in_this_method": false}, "notes_on_the_results": {"notes": ["The remaining notes are on the crystal's structure and ground state.", "The magnetic order is undecided, since the lowest states are too close to rank with confidence.", "Beside the open 4f shell of trivalent Ce, the gap in r²SCAN+rVV10 usually opens at the 4f levels, and one of this size was typically a third of HSE06's in our tests."]}, "run_times": {"this_property": ["Our DFT code, r²SCAN+rVV10 single point with Bader charges, with its SCF unconverged (40 atoms, 50 k-points, spin-polarised): 23 min on 16 vCPUs (AMD EPYC).", "Our DFT code, r²SCAN+rVV10 single point with Bader charges (40 atoms, 50 k-points, spin-polarised): 38 min on 32 vCPUs (AMD EPYC).", "Together these used 26 vCPU-hours."]}}